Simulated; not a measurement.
{"formula": "GeS", "space_group": "Imm2", "property": "band gap", "method": {"name": "HSE06, without phonons or spin–orbit coupling, but for the values that name the coupling", "program": "dft"}, "notes": ["HSE06's band edges were sought on its k-mesh, at points where the ground state's bands lie at or near their edges, and where its own levels pointed to a narrower gap. So a place that symmetry doesn't fix is usually taken from those bands, and is only rough.", "Coordinates of k are in the reciprocal axes of the conventional cell."], "values": {"band_gap_eV": 0.87, "gap_type": "indirect", "valence_top_at": "near k = (0, 0.96, 0.4)", "conduction_bottom_at": "zone-boundary point k = (0, 1, 0)", "least_direct_gap_eV": 1.95, "least_direct_gap_at": "zone-boundary point k = (0, 1, 0)", "band_gap_with_spin_orbit_eV": 0.87}, "measured": ["Measured on GeS (orthorhombic): band gap 1.6 eV (indirect).", "Measured on GeS (orthorhombic, Pnma): band gap 1.8 eV.", "Measured on GeS (Pnma): smallest direct gap 1.6 eV (single crystal, room-temperature absorption).", "Measured on GeS (Pnma): smallest direct gap 1.7 eV (single crystal, 20 K, photoreflectance)."], "structure": {"cell": {"a": 3.564, "b": 12.023, "c": 4.46}, "sites": [["Ge", "4d", 0, 0.1433, 0], ["S", "4d", 0, 0.3379, 0.136]], "relaxed_in": "r²SCAN+rVV10", "starting_structure": "a calculated one from the Alexandria database"}, "ground_state": {"method": "r²SCAN+rVV10", "program": "dft", "energy_above_hull_meV_per_atom": 80, "band_gap_eV": 0.46, "magnetic_order": "none"}, "notes_on_the_results": {"notes": ["Spin–orbit coupling doesn't change the gap in r²SCAN on this structure, and so is taken not to change HSE06's.", "The remaining notes are on the crystal's structure and ground state.", "Another structure of this formula, a measured one (COD 2107064) in space group Pnma, lies 60 meV per atom below the crystal."], "on_the_method": {"known_error": "In our tests on 27 semiconductors to which it gave under 1 eV, HSE06 missed the measured gap by 0.2 eV on average."}}, "run_times": {"this_property": ["HSE06 single point with band energies (4 atoms, 243 k-points, bands at 5 k-points): 21 s on 16 vCPUs (AMD EPYC).", "r²SCAN single point, 2 runs (4 atoms): 6 s (120 k-points) and 9 s (405 k-points) on 4 vCPUs (AMD EPYC).", "r²SCAN single point with band energies, 3 runs (4 atoms, 240 k-points): from 7 s (bands at 11 k-points) to 17 s (bands at 221 k-points) on 4 vCPUs (AMD EPYC), summing to 32 s.", "r²SCAN+SOC single point with band energies (4 atoms, 200 k-points, with a search for the band edges over many further k-points): 12 s on 16 vCPUs (AMD EPYC).", "Together these used 12 vCPU-minutes.", "Of these, the runs added for a study of the band edges with spin–orbit coupling (methods run: r²SCAN, r²SCAN+SOC) used 6.3 vCPU-minutes.", "A calculation may also rest on runs that weren't added for it."]}}